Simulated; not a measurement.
{"formula": "ScTa5C5", "space_group": "C2/m", "property": "orbital make-up of the electronic states", "method": {"name": "r²SCAN, with Löwdin's projections of the states", "program": "our DFT code", "known_error": "In our tests on 61 crystals, our DFT code and VASP agreed within 0.05 eV on a centre and 1 point on a share nine times in ten, but another choice of orbitals often changes a share by 10 to 60% of itself, and typically moves a centre by 0.1 eV, or by 0.3 for an early metal's d and 0.7 for a metal's p."}, "notes": ["Our DFT code projects the states on free atoms' orbitals, made orthogonal by Löwdin's method, and our own script averages over energy, so counts and shares are approximate.", "A shell's centre is the mean energy of the middle 80% of its filled states, over all its element's atoms, and its marks are the means around their 10% and 90% points. Its count includes its share of the bonds, so a formally empty shell has one too.", "Energies are from the Fermi level, and states are counted down to −17 eV. A shell may have gaps between its marks, so its centre is a mean and needn't be a level. Weight in a distant band can pull a mark far out, and the centre too.", "Densities of states are of both spins, and are converged to about 5%, except beside narrow peaks and in dips. Those at the Fermi level are averaged over about 0.1 eV, so beside a steep edge they take in its tail.", "The rest of the states lies in shells that aren't named, such as most elements' outer s, or in no orbital, as between the atoms. Most metals' empty p shells aren't projected on, so their neighbours' counts and shares take in part of that weight.", "The d shell of Sc is wide enough to take in part of the neighbours' states, so its weight in the filled states and at the Fermi level can be too high.", "These states are calculated without spin–orbit coupling, which would split Ta 5d."], "structure": {"cell": {"a": 9.923, "b": 4.494, "c": 6.274, "beta": 108.54}, "sites": [["Sc", "2a", 0, 0, 0], ["Ta", "2c", 0, 0, 0.5], ["Ta", "4i", 0.3304, 0, 0.1608], ["Ta", "4i", 0.331, 0, 0.6696], ["C", "2b", 0, 0.5, 0], ["C", "4i", 0.1684, 0, 0.3389], ["C", "4i", 0.1718, 0, 0.8318]], "relaxed_in": "r²SCAN", "starting_structure": "a calculated one from the Alexandria database"}, "values": {"filled_shells": {"Sc 3d": {"electrons_per_atom": 1.9, "centre_eV": null, "lower_mark_eV": null, "upper_mark_eV": -1.6}, "Ta 5d": {"electrons_per_atom": 3.7, "centre_eV": null, "lower_mark_eV": null, "upper_mark_eV": -0.8}, "C 2p": {"electrons_per_atom": 3.4, "centre_eV": -4.23, "lower_mark_eV": -6.3, "upper_mark_eV": -2.1}}, "states_at_the_fermi_level_per_eV_per_atom": 0.27, "mean_states_per_eV_per_atom_in_ranges_from_the_fermi_level": {"−1.5 to 0 eV": 0.3, "−0.3 to 0 eV": 0.32, "0 to 0.3 eV": 0.26, "0 to 1.5 eV": 0.29}, "shares_at_the_fermi_level_percent": {"Ta 5d": 71, "C 2p": 19, "Sc 3d": 5, "the rest": 5}, "states_at_the_fermi_level_per_eV_per_atom_of_its_element": {"Sc 3d": 0.14, "Ta 5d": 0.43, "C 2p": 0.12}}, "ground_state": {"method": "r²SCAN", "program": "our DFT code", "energy_above_hull_meV_per_atom": 28, "magnetic_order": "none"}, "notes_on_the_results": {"notes": ["Part of Sc 3d lies far down, among the s bands, which pull its lower mark down to −10.3 eV, and can pull its centre too, which comes out at −4.02 eV, so neither is given as a value.", "Part of Ta 5d lies far down, among the s bands, which pull its lower mark down to −9.5 eV, and can pull its centre too, which comes out at −3.85 eV, so neither is given as a value.", "Within 1.5 eV of the Fermi level the density of states, per eV and atom and averaged over about 0.1 eV, is highest (0.35) at −0.35 eV. Within 1.5 eV of the Fermi level it is lowest (0.23) at −1.05 eV."]}, "run_times": {"this_property": ["Our DFT code, r²SCAN single point with density of states (11 atoms, 486 k-points, 2,816-point k-mesh for the density of states): 30 s on 16 vCPUs (AMD EPYC)."]}}